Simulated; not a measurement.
{"formula": "MgZr5Ru6", "space_group": "Immm", "property": "electric field gradients and quadrupole couplings", "method": {"name": "r²SCAN", "program": "dft", "known_error": "In our tests on 74 crystals, 83 quadrupole couplings of various elements lay typically 10% from the measured ones, and within 25% four times in five, though small ones can be far off."}, "notes": ["The gradients are for atoms at rest. Vzz is the tensor's principal value of largest size. A coupling is the size of eQVzz/h, for the isotope's tabulated quadrupole moment Q (Stone, IAEA, INDC(NDS)-0833, 2021). A site's number counts its element's sites in the structure's order."], "caution": "Some of these results are doubtful; see the notes after them.", "structure": {"cell": {"a": 4.572, "b": 6.485, "c": 13.678}, "sites": [["Mg", "2a", 0, 0, 0], ["Zr", "2d", 0.5, 0, 0.5], ["Zr", "4i", 0, 0, 0.3314], ["Zr", "4j", 0.5, 0, 0.1584], ["Ru", "4h", 0, 0.2422, 0.5], ["Ru", "8l", 0, 0.2532, 0.1687]], "relaxed_in": "r²SCAN", "starting_structure": "a calculated one from the Alexandria database"}, "values": {"sites": {"Mg": {"Vzz_1e21_V_per_m2": 0.03}, "Zr1": {"Vzz_1e21_V_per_m2": -2.53, "asymmetry": 0.53, "isotope": "91Zr", "quadrupole_coupling_size_MHz": 10.8, "highest_NQR_line_MHz": 3.08}, "Zr2": {"Vzz_1e21_V_per_m2": null}, "Zr3": {"Vzz_1e21_V_per_m2": 0.82, "asymmetry": 0.79, "isotope": "91Zr", "quadrupole_coupling_size_MHz": 3.5, "highest_NQR_line_MHz": 0.96}, "Ru1": {"Vzz_1e21_V_per_m2": 3.89, "asymmetry": 0.51, "isotope": "101Ru", "quadrupole_coupling_size_MHz": 43.2, "highest_NQR_line_MHz": 12.4}, "Ru2": {"Vzz_1e21_V_per_m2": -2.8, "asymmetry": 0.57, "isotope": "101Ru", "quadrupole_coupling_size_MHz": 31.1, "highest_NQR_line_MHz": 8.84}}}, "ground_state": {"method": "r²SCAN", "program": "dft", "energy_above_hull_meV_per_atom": 0, "magnetic_order": "none"}, "notes_on_the_results": {"notes": ["In 10²¹ V/m², Vzz comes out as +0.27 (asymmetry 0.50) at Zr2. That isn't given as a value, since it changes much with the k-points.", "At Mg, a coarser mesh of k-points changes the gradient by 72%.", "At Zr1, Zr3, Ru1 and Ru2, a coarser mesh of k-points may change the gradient by up to a quarter, or by 0.04 × 10²¹ V/m² where it is small.", "At Mg the asymmetry comes out as 0.67, with Vzz along b, and 25Mg's coupling and highest NQR line as 0.139 and 0.039 MHz. Only Vzz is given as a value, and it shows only that the gradient is near zero, since in a metal so small a one may be mostly the k-mesh's noise."]}, "run_times": {"this_property": ["r²SCAN single point with electric field gradients, 2 runs (12 atoms): 9 s (480 k-points) and 17 s (960 k-points) on 16 vCPUs (AMD EPYC)."]}}